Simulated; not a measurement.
{"material": "amorphous SiO₂/largely crystalline HfO₂ with an oxide layer of 75% Y and 25% Ga", "family": "dipole layers between amorphous silica and largely crystalline hafnia", "design": {"dopant": "Ga", "codopant": "Y", "share": 75}, "added_cations_1e14_per_cm2": {"Ga": 1.81, "Y": 5.44}, "method": "Learned potentials made this structure. NEP89 quenched the two films, and PET-MAD relaxed them, and then, with every mass set to 25 u, melted the middle of the stack at 5000 K, held it at 3200 K for 4.5 ps, cooled it to 1400 K in 9 ps and then to 100 K, and relaxed it. r²SCAN at 500 eV (PAW, Γ point, dipole correction) then relaxed it for up to 12 steps, towards 0.12 eV/Å. Atoms tagged 0 stayed where the potentials put them, and those tagged 2 moved as one body. The undoped stacks' and crystalline oxides' values were calculated beforehand in the DFT code, with the same PAW files. A threshold shift is the vacuum step of a blank, which is the same stack with a layer of HfO₂, less this stack's.", "check_against_measurements": "This method missed its check: for six elements, differences between mean shifts were 0.32 V off, where 0.25 was allowed and predicting no change gives 0.44. That supports a large change's direction, and not its size. The other quantities are unchecked. No measured shift was compared for Ga. Measured with Y alone, in other stacks: −0.14 V for 0.1 nm of its oxide, and −0.22 V for 0.7 nm (Zheng et al., IEEE Transactions on Electron Devices, 2022).", "limits": "There is no silicon channel, gate metal or fixed charge, and the layer was put at the interface by hand. The potentials have no explicit long-range electrostatics. PET-MAD's energies favour large dipoles more than r²SCAN's do, so it probably exaggerates differences between layers. The slab's free faces can set its gap. The melt's height is fixed by an assumed volume for each oxide, which the added thickness mostly repeats.", "note": "This is one small glass. Its step scatters from glass to glass by 0.6 to 1.2 V, depending on the layer, so only the mean of many is a prediction. A state's shares are as the DFT code divides it among the atoms, and another division would give other shares.", "zero_of_the_shifts": "The blank only adds HfO₂ to HfO₂, which should shift nothing, yet its vacuum step lies 0.26 ± 0.05 V from that of the stack with no layer, for an unknown cause. So the zero of these shifts is unsure by about that much, and those from the blank were mostly more negative than the measured ones. This layer's mean shift is negative from the blank and positive from the stack with no layer, so the calculation doesn't show which way it moves a threshold.", "threshold_shift_of_all_cells_V": {"mean": -0.229, "standard_error": 0.067, "cells": 128, "mean_from_the_stack_with_no_layer": 0.036}, "r2SCAN": {"vacuum_step_hafnia_less_silica_eV": -1.045, "slab_gap_eV": 4.321, "highest_filled_state_shares": {"O": 0.94, "Si": 0.0, "Hf": 0.05, "Y": 0.0, "Ga": 0.0}, "lowest_empty_state_shares": {"O": 0.42, "Si": 0.01, "Hf": 0.54, "Y": 0.02, "Ga": 0.01}, "threshold_shift_V": -0.9, "largest_force_left_eV_per_angstrom": 0.064, "dopants": {"Ga": {"effective_coordination_number": 3.94, "oxygen_bond_angstrom": 1.848, "share_of_its_oxygens_on_Si": 0.38, "share_of_its_oxygens_on_Hf": 0.38}, "Y": {"effective_coordination_number": 5.18, "oxygen_bond_angstrom": 2.269, "share_of_its_oxygens_on_Si": 0.52, "share_of_its_oxygens_on_Hf": 0.48}}, "Si_O_Si_bridges": 40, "oxygens_on_one_Si": 16, "O_O_bonds": 0}, "structure_from_the_learned_potentials": {"cell_angstrom": [10.5, 10.5, 29.0], "elements": "O O O O O Si Si O Si Si Si Si O O O O O O Si O O O Si O Si Si O Si Si O O O O O O Si O O O O Si O O O O Si Si Si O O O Si Si Si O O O O O O O Si O O O Si O O Si Si O O Hf Hf O Hf Hf O Hf O O O O O Hf O O O O Hf O O Hf Hf Hf Hf Hf O Hf O O Hf Hf O O O O O O O O Hf O O Hf O Hf O O O O O Hf O O Hf O O O O O Hf O O O O Hf O Hf O O O Hf O O Y O Ga O O O O Y O O Y Y Y O Y Ga O O O", "tags": "11100010101011010011110001001100010111001110101101010011110111000111000021212112221112111112212111112221211122222222222121111112212221112112122211111111111111111111", "positions_angstrom": [[5.592, 0.088, 14.169], [10.233, 8.318, 8.339], [1.32, 8.835, 12.682], [3.056, 2.138, 5.256], [9.836, 2.84, 7.548], [6.588, 8.017, 8.505], [2.582, 9.498, 11.905], [6.633, 6.939, 7.301], [2.737, 8.211, 9.324], [5.746, 5.693, 6.813], [6.23, 4.49, 12.673], [9.728, 3.36, 5.994], [9.143, 9.604, 10.494], [2.314, 5.888, 16.231], [7.892, 8.933, 8.35], [2.123, 0.435, 11.339], [4.562, 0.267, 6.423], [6.863, 2.815, 7.488], [7.89, 6.728, 11.075], [2.612, 3.043, 11.141], [6.694, 2.979, 12.296], [6.825, 7.372, 9.992], [1.737, 2.535, 6.089], [1.404, 1.349, 7.165], [3.181, 6.99, 6.668], [0.027, 6.978, 9.19], [0.522, 5.616, 8.498], [4.098, 9.515, 7.29], [8.108, 10.265, 11.618], [3.849, 9.559, 12.929], [2.936, 9.624, 8.441], [5.341, 8.984, 8.179], [10.031, 4.957, 6.119], [0.368, 2.228, 12.285], [1.696, 6.51, 6.267], [1.421, 1.898, 11.099], [3.357, 8.61, 10.75], [8.466, 6.527, 16.584], [3.284, 7.019, 8.303], [5.412, 4.876, 8.174], [5.31, 10.252, 12.632], [0.64, 1.756, 9.646], [5.065, 1.024, 11.65], [1.871, 3.975, 6.858], [7.577, 1.1, 10.815], [6.883, 3.196, 5.894], [1.339, 7.206, 16.045], [3.014, 4.223, 12.241], [3.531, 8.483, 6.167], [4.618, 4.513, 12.393], [0.426, 2.668, 5.133], [5.62, 6.651, 17.645], [5.512, 3.273, 8.288], [0.095, 1.511, 8.121], [9.374, 6.51, 10.246], [8.567, 7.388, 12.399], [1.326, 7.569, 9.994], [3.843, 9.852, 18.204], [6.562, 4.777, 5.764], [6.646, 9.514, 12.0], [8.88, 10.487, 13.014], [9.234, 9.515, 8.86], [9.449, 0.382, 8.023], [4.343, 6.039, 6.088], [8.344, 2.953, 5.286], [6.25, 1.994, 11.096], [5.674, 2.778, 9.807], [7.708, 9.284, 18.136], [0.892, 5.282, 6.959], [4.426, 1.811, 6.046], [4.299, 2.592, 7.47], [5.72, 2.302, 5.198], [7.481, 1.88, 23.436], [9.602, 2.314, 16.658], [2.228, 0.736, 23.856], [0.439, 8.406, 19.608], [3.98, 1.886, 23.436], [5.63, 5.33, 16.793], [0.712, 3.188, 19.749], [2.225, 5.99, 23.864], [0.477, 3.14, 21.857], [9.228, 8.43, 23.805], [5.799, 9.248, 20.051], [9.366, 6.98, 19.634], [4.21, 3.04, 19.641], [5.732, 0.736, 23.859], [3.351, 3.958, 17.945], [5.848, 2.745, 18.056], [0.547, 4.562, 18.219], [7.382, 3.184, 19.585], [9.687, 0.553, 15.8], [0.475, 5.665, 22.049], [3.976, 7.14, 23.434], [1.989, 0.478, 18.303], [9.228, 9.797, 22.327], [6.257, 3.568, 16.214], [7.695, 8.211, 19.818], [5.447, 1.519, 20.083], [9.32, 5.631, 18.168], [6.842, 6.674, 18.75], [9.226, 5.988, 23.867], [0.477, 1.883, 23.437], [5.729, 9.801, 22.331], [2.408, 1.912, 19.706], [5.728, 5.992, 23.863], [2.174, 9.678, 20.197], [0.32, 1.885, 18.251], [2.269, 4.46, 20.198], [7.48, 0.415, 22.039], [5.727, 3.178, 23.811], [9.229, 3.174, 23.819], [2.227, 9.804, 22.327], [2.224, 8.431, 23.8], [0.477, 8.391, 21.847], [7.478, 7.137, 23.436], [0.477, 0.418, 22.041], [9.227, 4.547, 22.344], [7.487, 3.138, 21.858], [5.724, 8.432, 23.806], [8.317, 8.743, 15.046], [3.978, 8.392, 21.848], [7.878, 2.504, 15.567], [2.33, 5.673, 18.344], [0.239, 7.196, 14.788], [0.598, 9.635, 18.12], [6.326, 0.444, 18.598], [4.748, 2.898, 15.3], [7.482, 8.387, 21.849], [3.977, 5.664, 22.051], [8.284, 3.916, 17.752], [3.981, 0.418, 22.043], [5.728, 4.552, 22.341], [2.23, 3.177, 23.811], [2.356, 3.73, 13.675], [2.137, 7.197, 19.722], [5.72, 4.305, 20.231], [0.476, 7.139, 23.433], [2.682, 1.081, 16.501], [3.796, 8.496, 19.707], [9.226, 0.731, 23.857], [9.26, 9.456, 20.291], [7.48, 5.664, 22.05], [2.225, 4.55, 22.34], [3.98, 3.14, 21.854], [2.076, 8.639, 15.799], [7.568, 0.45, 14.911], [10.008, 5.045, 13.28], [0.45, 3.516, 13.578], [5.758, 7.943, 16.63], [4.209, 6.844, 18.467], [0.365, 3.171, 15.421], [6.076, 0.304, 16.648], [8.514, 6.288, 14.354], [7.999, 1.42, 18.97], [9.239, 4.134, 20.13], [2.775, 3.301, 15.872], [0.58, 6.73, 12.293], [10.456, 9.484, 14.499], [0.582, 7.024, 17.562], [4.163, 9.95, 15.931], [7.62, 8.24, 16.638], [6.745, 4.886, 14.162], [2.24, 5.578, 11.876], [7.06, 5.439, 11.605]]}, "structure_after_r2SCAN": {"cell_angstrom": [10.5, 10.5, 29.0], "elements": "O O O O O Si Si O Si Si Si Si O O O O O O Si O O O Si O Si Si O Si Si O O O O O O Si O O O O Si O O O O Si Si Si O O O Si Si Si O O O O O O O Si O O O Si O O Si Si O O Hf Hf O Hf Hf O Hf O O O O O Hf O O O O Hf O O Hf Hf Hf Hf Hf O Hf O O Hf Hf O O O O O O O O Hf O O Hf O Hf O O O O O Hf O O Hf O O O O O Hf O O O O Hf O Hf O O O Hf O O Y O Ga O O O O Y O O Y Y Y O Y Ga O O O", "tags": "11100010101011010011110001001100010111001110101101010011110111000111000021212112221112111112212111112221211122222222222121111112212221112112122211111111111111111111", "positions_angstrom": [[5.861, 0.133, 13.955], [10.251, 8.292, 8.182], [1.451, 8.936, 12.559], [3.056, 2.138, 5.256], [9.836, 2.84, 7.548], [6.588, 8.017, 8.505], [2.735, 9.565, 11.821], [6.633, 6.939, 7.301], [2.745, 8.212, 9.304], [5.746, 5.693, 6.813], [6.354, 4.47, 12.511], [9.728, 3.36, 5.994], [9.281, 9.57, 10.395], [2.666, 6.104, 15.95], [7.892, 8.933, 8.35], [2.313, 0.502, 11.233], [4.562, 0.267, 6.423], [6.863, 2.815, 7.488], [7.91, 6.695, 10.978], [2.687, 3.113, 10.999], [6.786, 2.91, 12.263], [6.784, 7.363, 9.977], [1.737, 2.535, 6.089], [1.404, 1.349, 7.165], [3.181, 6.99, 6.668], [0.027, 7.006, 9.12], [0.522, 5.616, 8.498], [4.098, 9.515, 7.29], [8.253, 10.305, 11.454], [4.021, 9.588, 12.828], [2.936, 9.624, 8.441], [5.341, 8.984, 8.179], [10.031, 4.957, 6.119], [0.552, 2.224, 12.29], [1.696, 6.51, 6.267], [1.534, 1.933, 11.036], [3.426, 8.579, 10.702], [8.845, 6.799, 16.404], [3.284, 7.019, 8.303], [5.412, 4.876, 8.174], [5.488, 10.234, 12.464], [0.664, 1.761, 9.636], [5.186, 0.98, 11.478], [1.871, 3.975, 6.858], [7.694, 1.125, 10.635], [6.883, 3.196, 5.894], [1.667, 7.397, 15.773], [3.14, 4.302, 12.067], [3.531, 8.483, 6.167], [4.752, 4.536, 12.213], [0.426, 2.668, 5.133], [6.006, 6.927, 17.375], [5.512, 3.273, 8.288], [0.095, 1.511, 8.121], [9.344, 6.558, 10.115], [8.538, 7.361, 12.308], [1.302, 7.638, 9.938], [4.254, 10.148, 17.946], [6.562, 4.777, 5.764], [6.813, 9.515, 11.803], [9.048, 10.62, 12.803], [9.279, 9.476, 8.771], [9.449, 0.382, 8.023], [4.343, 6.039, 6.088], [8.344, 2.953, 5.286], [6.364, 1.984, 11.0], [5.714, 2.834, 9.804], [8.071, 9.611, 17.845], [0.892, 5.282, 6.959], [4.426, 1.811, 6.046], [4.299, 2.592, 7.47], [5.72, 2.302, 5.198], [7.927, 2.214, 23.138], [9.741, 2.438, 16.612], [2.674, 1.07, 23.557], [0.84, 8.682, 19.326], [4.426, 2.221, 23.138], [6.062, 5.587, 16.558], [1.174, 3.482, 19.476], [2.671, 6.324, 23.565], [0.923, 3.474, 21.559], [9.674, 8.764, 23.507], [6.209, 9.61, 19.778], [9.746, 7.286, 19.364], [4.653, 3.356, 19.347], [6.178, 1.07, 23.561], [3.767, 4.258, 17.665], [6.127, 2.964, 17.777], [0.986, 4.83, 17.969], [7.753, 3.443, 19.326], [9.888, 0.754, 15.616], [0.921, 5.999, 21.751], [4.421, 7.474, 23.135], [2.366, 0.756, 18.058], [9.674, 10.132, 22.029], [6.447, 3.777, 15.908], [8.101, 8.542, 19.532], [6.114, 1.932, 19.875], [9.74, 5.869, 17.955], [7.183, 7.035, 18.51], [9.671, 6.322, 23.568], [0.923, 2.217, 23.138], [6.175, 10.135, 22.032], [2.89, 2.217, 19.417], [6.173, 6.326, 23.565], [2.593, 9.983, 19.906], [0.73, 2.142, 18.048], [2.733, 4.771, 19.911], [7.926, 0.749, 21.74], [6.173, 3.512, 23.512], [9.674, 3.509, 23.521], [2.673, 10.138, 22.029], [2.67, 8.765, 23.501], [0.923, 8.725, 21.548], [7.924, 7.471, 23.137], [0.923, 0.752, 21.743], [9.673, 4.881, 22.046], [7.933, 3.472, 21.559], [6.17, 8.766, 23.507], [8.629, 8.961, 14.804], [4.424, 8.726, 21.549], [8.108, 2.732, 15.371], [2.752, 5.972, 18.074], [0.515, 7.309, 14.575], [1.004, 9.892, 17.829], [6.697, 0.745, 18.273], [4.919, 3.143, 15.014], [7.928, 8.721, 21.551], [4.423, 5.998, 21.752], [8.618, 4.231, 17.524], [4.427, 0.752, 21.745], [6.174, 4.886, 22.043], [2.675, 3.512, 23.513], [2.488, 3.866, 13.513], [2.547, 7.499, 19.454], [6.162, 4.651, 19.905], [0.922, 7.473, 23.135], [2.992, 1.292, 16.235], [4.208, 8.79, 19.428], [9.672, 1.065, 23.559], [9.683, 9.786, 19.982], [7.926, 5.998, 21.751], [2.671, 4.885, 22.042], [4.425, 3.474, 21.556], [2.364, 8.837, 15.496], [7.829, 0.699, 14.642], [10.168, 5.113, 13.14], [0.591, 3.585, 13.52], [6.132, 8.196, 16.338], [4.588, 7.141, 18.17], [0.55, 3.353, 15.36], [6.343, 0.593, 16.363], [8.698, 6.347, 14.228], [8.432, 1.763, 18.372], [9.666, 4.422, 19.843], [2.956, 3.515, 15.692], [0.786, 6.798, 12.235], [10.69, 9.664, 14.361], [0.967, 7.269, 17.311], [4.448, 10.143, 15.673], [7.989, 8.489, 16.406], [6.907, 4.972, 13.954], [2.421, 5.679, 11.673], [7.193, 5.3, 11.371]]}, "run_times": ["melt and quench of 2 cells with the learned potential PET-MAD, 64 runs (164 atoms): 2,831 to 5,038 s each on 4 vCPUs (AMD EPYC, Intel Xeon).", "r²SCAN relaxation, 128 runs (164 atoms): 103 to 878 s each on 16 vCPUs (AMD EPYC, Intel Xeon).", "HSE06 single point, 4 runs (164 atoms): 434 to 702 s each on 16 vCPUs (AMD EPYC, Intel Xeon)."]}